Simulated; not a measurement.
{"formula": "MgZn3Se4", "space_group": "P-43m", "property": "a dopant's or impurity's charge states, levels and formation energy", "of": {"defect": "P on Zn's site"}, "series": ["Guests on Zn's site in MgZn3Se4 (P-43m)", "P on Zn's site in different crystals"], "results": {"r²SCAN": {"method": {"name": "r²SCAN supercell at one k-point, searched from several starting structures in PBEsol, corrected for its size, and set against HSE06's band edges, with the energies of the states that are stable or nearly so from a larger supercell of 96 atoms", "program": "VASP 6.6.1 for the supercells and the alignment of the band edges, and our DFT code for the host's permittivities, gap in HSE06 and competing phases, with our own scripts for the search, the relaxations and the size correction", "known_error": "As it's run here, against 16 measured levels of s and p elements on a site (12 in Si or Ge), this method was 0.09 eV off on average, or 7% of the gap (34% at worst), where guessing mid-gap is 31% off. That passed our mark. It gave no value for 2 more. The tests of the method as it's run here weren't blind: the calculation, and our rules for which values count, were refined after results on those cases had been seen, though nothing was fitted to them. Formation energies were checked only for 8 interstitial 3d metals in Si, and were 0.43 eV (16%) from measured ones on average, and mostly too low.", "formation_energies": "They are VASP's, all shifted by under 0.01 eV, which is our DFT code's difference from it on single points at a charge of +1, each with its own elements. That is because VASP's PAW files here are lighter."}, "values": {"host_band_gap_in_HSE06_eV": 2.64, "stable_charges": [3, 2, 1, 0, -1], "transition_levels": [{"charges": "+3/+2", "above_valence_band_eV": 0.31, "below_conduction_band_eV": 2.33}, {"charges": "+2/+1", "above_valence_band_eV": 0.46, "below_conduction_band_eV": 2.18}, {"charges": "+1/0", "above_valence_band_eV": 1.61, "below_conduction_band_eV": 1.02}, {"charges": "0/-1", "above_valence_band_eV": 2.15, "below_conduction_band_eV": 0.49}], "formation_energy_with_fermi_level_at_valence_band_top_eV": {"+3": 0.13, "+2": 0.44, "+1": 0.89, "0": 2.51, "-1": 4.65, "-2": 7.32, "-3": 10.4}, "formation_energy_with_fermi_level_in_mid_gap_eV": 2.21, "growth_for_these_energies": {"favours_the_defect": "most", "chemical_potentials_from_elements_at_0_K_eV": {"P": 0.0, "Zn": -1.35}, "in_equilibrium_with": ["the phases into which the crystal would decompose, in its place", "elemental P", "solid Mg₂P₂Se₆ from the Materials Project", "solid ZnSe from the Materials Project", "solid MgSe from the Materials Project"]}, "unpaired_electrons": {"+3": 0, "+2": 1, "+1": 0, "0": 1, "-1": 0}, "capture_of_a_carrier": {"charge_before": 0, "captures": "hole", "zero_phonon_line_eV": 1.61, "relaxation_energy_eV": 0.92, "mean_phonon_energy_meV": 18, "huang_rhys_factor": 50.8, "classical_barrier_to_nonradiative_capture_eV": 0.13, "emission_peak_if_radiative_eV": 0.69, "emission_width_at_300_K_eV": 0.52}}, "bader_charges": {"method": "Bader's partition of r²SCAN's density in our DFT code, on VASP's structures and spins, in units of e. They are usually much smaller than formal charges.", "by_the_cell's_charge": {"+3": {"guest": 0.56, "atom_that_it_replaces": 0.84, "nearest_neighbours": [{"element": "Se", "count": 4, "mean_charge": -0.59, "in_the_perfect_crystal": -1.04}]}, "+2": {"guest": 0.49, "atom_that_it_replaces": 0.84, "nearest_neighbours": [{"element": "Se", "count": 4, "mean_charge": -0.7, "in_the_perfect_crystal": -1.04}]}, "+1": {"guest": 0.49, "atom_that_it_replaces": 0.84, "nearest_neighbours": [{"element": "Se", "count": 4, "mean_charge": -0.83, "in_the_perfect_crystal": -1.04}]}, "0": {"guest": 0.3, "atom_that_it_replaces": 0.84, "nearest_neighbours": [{"element": "Se", "count": 3, "mean_charge": -0.89, "in_the_perfect_crystal": -1.04}]}, "−1": {"guest": 0.04, "atom_that_it_replaces": 0.84, "nearest_neighbours": [{"element": "Zn", "count": 1, "mean_charge": 0.74, "in_the_perfect_crystal": 0.84}, {"element": "Se", "count": 3, "mean_charge": -0.92, "in_the_perfect_crystal": -1.04}]}}}, "second_code": {"method": "Our DFT code repeated the stable states in r²SCAN as single points on VASP's structures and spins, with its own PAW files and its own energies of the elements. It then searched each for a lower electronic state, with the spin free and the atoms held. The structures, the band edges, any change in a larger supercell and any hydrogen-like estimate are taken from the first calculation, so those aren't checked.", "levels_above_valence_band": {"(+3/+2)": {"VASP_eV": 0.31, "dft_eV": 0.32, "difference_as_percent_of_the_gap": 0.6}, "(+2/+1)": {"VASP_eV": 0.46, "dft_eV": 0.47, "difference_as_percent_of_the_gap": 0.7}, "(+1/0)": {"VASP_eV": 1.61, "dft_eV": 1.63, "difference_as_percent_of_the_gap": 0.7}, "(0/−1)": {"VASP_eV": 2.15, "dft_eV": 2.13, "difference_as_percent_of_the_gap": -0.4}}, "formation_energy_from_the_elements_in_mid_gap": {"VASP_eV": 3.56, "dft_eV": 3.56, "difference_as_percent": -0.1}, "search_by_charge": {"+3": "It found no state more than 0.05 eV lower.", "+2": "It found no state more than 0.05 eV lower.", "+1": "It found no state more than 0.05 eV lower.", "0": "It found no state more than 0.05 eV lower.", "−1": "It found no state more than 0.05 eV lower."}}, "g0w0": {"method": "Our DFT code ran G₀W₀ from r²SCAN, without spin–orbit coupling, on the host's own cell, with a k-mesh of 3×3×3, and on the defect's closed shells, with the supercell's 48 sites and one k-point. A closed shell's quasiparticle gives the level with the atoms held, and our own code corrects that for the cell's size, taking its charge as a point. VASP's energy of the relaxation that follows is added where an electron leaves, and subtracted where one arrives. A level that takes several electrons at once is the mean of its steps. These levels weren't converged in the cell's size or checked against measurements, and a d or f level can depend strongly on the functional from which G₀W₀ starts.", "host's_gap_eV": 3.07, "levels": {"(+3/+2)": {"r²SCAN's_level_as_percent_of_HSE06's_gap": 12, "G₀W₀'s_level_above_its_valence_band_eV": 0.65, "as_percent_of_its_gap": 21, "steps": [{"from_charge": 3, "to_charge": 2, "G₀W₀'s_level_with_the_atoms_held_eV": 1.25, "r²SCAN's_relaxation_energy_eV": 0.61}]}, "(+2/+1)": {"r²SCAN's_level_as_percent_of_HSE06's_gap": 17, "G₀W₀'s_level_above_its_valence_band_eV": 0.66, "as_percent_of_its_gap": 22, "steps": [{"from_charge": 1, "to_charge": 2, "G₀W₀'s_level_with_the_atoms_held_eV": 0.3, "r²SCAN's_relaxation_energy_eV": 0.38, "change_in_a_larger_supercell_eV": -0.01}]}, "(+1/0)": {"r²SCAN's_level_as_percent_of_HSE06's_gap": 61, "G₀W₀'s_level_above_its_valence_band_eV": 1.94, "as_percent_of_its_gap": 63, "steps": [{"from_charge": 1, "to_charge": 0, "G₀W₀'s_level_with_the_atoms_held_eV": 2.83, "r²SCAN's_relaxation_energy_eV": 0.9, "change_in_a_larger_supercell_eV": 0.01}]}, "(0/−1)": {"r²SCAN's_level_as_percent_of_HSE06's_gap": 81, "G₀W₀'s_level_above_its_valence_band_eV": 2.33, "as_percent_of_its_gap": 76, "steps": [{"from_charge": -1, "to_charge": 0, "G₀W₀'s_level_with_the_atoms_held_eV": 1.35, "r²SCAN's_relaxation_energy_eV": 0.9, "change_in_a_larger_supercell_eV": 0.08}]}}}}, "HSE06": {"method": {"name": "HSE06 supercell at one k-point, with the atoms relaxed from where r²SCAN left them after a search in PBEsol, and also from where the other hybrid did, and corrected for its size, with r²SCAN's changes of energy in a larger supercell of 96 atoms", "program": "Our DFT code, after the semilocal runs in VASP 6.6.1, with our own scripts for the search, the relaxations and the size correction", "known_error": "As it's run here, against 18 measured levels of s and p elements on a site (13 in Si or Ge), this method was 0.08 eV off on average, or 9% of the gap (36% at worst), and mostly too high, where guessing mid-gap is 32% off. That passed our mark. The tests of the method as it's run here weren't blind: the calculation, and our rules for which values count, were refined after results on those cases had been seen, though nothing was fitted to them."}, "values": {"host_band_gap_eV": 2.64, "stable_charges": [3, 2, 1, 0, -1], "transition_levels": [{"charges": "+3/+2", "above_valence_band_eV": 0.46, "below_conduction_band_eV": 2.18}, {"charges": "+2/+1", "above_valence_band_eV": 0.57, "below_conduction_band_eV": 2.07}, {"charges": "+1/0", "above_valence_band_eV": 1.64, "below_conduction_band_eV": 0.99}, {"charges": "0/-1", "above_valence_band_eV": 2.16, "below_conduction_band_eV": 0.48}], "capture_of_a_carrier": {"charge_before": 0, "captures": "hole", "zero_phonon_line_eV": 1.64, "relaxation_energy_eV": 0.96, "mean_phonon_energy_meV": 21, "huang_rhys_factor": 46.8, "classical_barrier_to_nonradiative_capture_eV": 0.12, "emission_peak_if_radiative_eV": 0.68, "emission_width_at_300_K_eV": 0.54}}}, "DD-RSH-CAM": {"method": {"name": "DD-RSH-CAM supercell at one k-point, with the atoms relaxed from where r²SCAN left them after a search in PBEsol, and also from where the other hybrid did, and corrected for its size, with r²SCAN's changes of energy in a larger supercell of 96 atoms", "program": "Our DFT code, after the semilocal runs in VASP 6.6.1, with our own scripts for the search, the relaxations and the size correction", "known_error": "As it's run here, against 16 measured levels of s and p elements on a site (13 in Si or Ge), this method was 0.10 eV off on average, or 10% of the gap (42% at worst), and mostly too high, where guessing mid-gap is 31% off. That passed our mark. It gave no value for 2 more. The tests of the method as it's run here weren't blind: the calculation, and our rules for which values count, were refined after results on those cases had been seen, though nothing was fitted to them."}, "values": {"host_band_gap_eV": 3.37, "stable_charges": [3, 2, 1, 0, -1, -2], "transition_levels": [{"charges": "+3/+2", "above_valence_band_eV": 0.82, "below_conduction_band_eV": 2.55}, {"charges": "+2/+1", "above_valence_band_eV": 0.94, "below_conduction_band_eV": 2.43}, {"charges": "+1/0", "above_valence_band_eV": 2.02, "below_conduction_band_eV": 1.35}, {"charges": "0/-1", "above_valence_band_eV": 2.61, "below_conduction_band_eV": 0.76}, {"charges": "-1/-2", "above_valence_band_eV": 3.18, "below_conduction_band_eV": 0.2}], "capture_of_a_carrier": {"charge_before": 0, "captures": "hole", "zero_phonon_line_eV": 2.02, "relaxation_energy_eV": 1.01, "mean_phonon_energy_meV": 21, "huang_rhys_factor": 47.6, "classical_barrier_to_nonradiative_capture_eV": 0.25, "emission_peak_if_radiative_eV": 1.01, "emission_width_at_300_K_eV": 0.55}}}}, "agreement": "The functionals r²SCAN, HSE06 and DD-RSH-CAM agree that this defect can turn positive (a donor level) or negative (an acceptor level), but not on its charges: in r²SCAN and HSE06 it is stable at a charge of +3, +2, +1, 0 and −1; in DD-RSH-CAM at +3, +2, +1, 0, −1 and −2. A level counts here however deep it is, and needn't dope the crystal. Of the levels that can be compared, (+3/+2) differs most: r²SCAN, HSE06 and DD-RSH-CAM put it 12%, 17% and 24% of the way up their gaps, and differ by 12% of the gap. These results aren't independent: the hybrids start from r²SCAN's structures and spins, or from each other's, and try no other charge, and r²SCAN takes HSE06's band edges.", "formation_energy_from_the_elements_in_mid_gap": {"about": "The guest comes from its element at 0 K, and any atom that it replaces returns to its own, so no compound limits their chemical potentials. The Fermi level is in the middle of HSE06's gap, and each method has its own lowest charge there. The elements have r²SCAN's structures and magnetic orders in each method, but for weak moments and moves worth under 0.05 eV, and any change that r²SCAN found in a larger supercell is added in each. Unless it's noted otherwise, the r²SCAN and rev-vdW-DF2 values are VASP's, shifted by our DFT code's difference from it on single points in r²SCAN. The HSE06 value comes from the same code and supercells as its levels, with no dispersion forces. The rev-vdW-DF2 value comes from single points in VASP on r²SCAN's structures and spins, at each charge within 0.5 eV of the lowest in r²SCAN. HSE06's and rev-vdW-DF2's formation energies haven't been checked against measurements.", "r²SCAN": {"program": "VASP, shifted towards our DFT code", "charge": 1, "energy_eV": 3.56}, "HSE06": {"program": "our DFT code", "charge": 1, "energy_eV": 3.74, "by_charge_with_fermi_level_at_valence_band_top_eV": {"+3": 1.39, "+2": 1.86, "+1": 2.42, "0": 4.07, "−1": 6.23}}, "rev-vdW-DF2": {"program": "VASP, shifted towards our DFT code", "charge": 1, "energy_eV": 2.99}, "agreement": {"on_the_sign": "they agree", "spread_eV": 0.75, "spread_as_percent_of_the_mean_size": 22}}, "explaining_quantities": {"about": "These are for the first supercell, and the charges that came out stable, except those whose energy is only an estimate. Each functional relaxes from the last one's structure, and stops once it's predicted to gain under 8 meV more (16 in r²SCAN, after its first step), so distances may be a few hundredths of an Å off its own minimum, or still the last one's. One k-point can split bonds that should be equal, by as much as 6% for a soft centre in a narrow gap, and so a splitting of that size doesn't show a real distortion. A guest's move off its site may be false too. Orbitals are Kohn–Sham ones at the supercell's one k-point, which misses the band edges, and count from that functional's own valence-band top with no correction for the cell's charge, so they aren't transition levels. The nearest atoms needn't all be bonded.", "host_band_edges_on_r²SCAN's_structure_with_the_mean_potentials_aligned": {"r²SCAN": {"valence_band_top_eV": 0.0, "conduction_band_bottom_eV": 2.12}, "HSE06": {"valence_band_top_eV": -0.35, "conduction_band_bottom_eV": 2.29}}, "host_static_permittivity_in_r²SCAN_principal_values": [8.8, 8.8, 8.8], "r²SCAN": {"moments_and_shares": "within VASP's atomic spheres", "nearest_atoms_of_the_replaced_atom_Å": {"Se": [2.46, 2.46, 2.47, 2.47]}, "by_charge": {"+3": {"nearest_atoms_Å": {"Se": [2.26, 2.26, 2.26, 2.27]}, "guest_off_its_site_Å": 0.04, "largest_move_of_a_host_atom_Å": 0.23, "the_cell's_moment_μB": 0, "highest_filled_orbital": {"eV": -0.55, "percent_on_the_guest": 0}, "lowest_empty_orbital": {"eV": 1.13, "percent_on_the_guest": 24}}, "+2": {"no_atom_moved_in_this_functional": true, "nearest_atoms_Å": {"Se": [2.41, 2.41, 2.42, 2.44]}, "guest_off_its_site_Å": 0.01, "largest_move_of_a_host_atom_Å": 0.13, "the_cell's_moment_μB": 1, "moment_on_the_guest_μB": 0.12, "highest_filled_orbital": {"eV": 0.3, "percent_on_the_guest": 18}, "lowest_empty_orbital": {"eV": 0.77, "percent_on_the_guest": 20}}, "+1": {"no_atom_moved_in_this_functional": true, "nearest_atoms_Å": {"Se": [2.51, 2.54, 2.54, 2.54]}, "guest_off_its_site_Å": 0.01, "largest_move_of_a_host_atom_Å": 0.09, "the_cell's_moment_μB": 0, "highest_filled_orbital": {"eV": 0.44, "percent_on_the_guest": 16}, "lowest_empty_orbital": {"eV": 2.14, "percent_on_the_guest": 40}}, "0": {"nearest_atoms_Å": {"Se": [2.45, 2.46, 2.69, 3.07]}, "guest_off_its_site_Å": 0.65, "largest_move_of_a_host_atom_Å": 0.28, "the_cell's_moment_μB": 1, "moment_on_the_guest_μB": 0.32, "highest_filled_orbital": {"eV": 0.81, "percent_on_the_guest": 40}, "lowest_empty_orbital": {"eV": 2.04, "percent_on_the_guest": 52}}, "-1": {"nearest_atoms_Å": {"Zn": [2.39], "Se": [2.48, 2.59, 2.65]}, "guest_off_its_site_Å": 0.87, "largest_move_of_a_host_atom_Å": 1.09, "the_cell's_moment_μB": 0, "highest_filled_orbital": {"eV": 0.89, "percent_on_the_guest": 29}, "lowest_empty_orbital": {"eV": 2.73, "percent_on_the_guest": 38}}}}, "HSE06": {"moments_and_shares": "Hirshfeld's and Voronoi's, in our DFT code", "nearest_atoms_of_the_replaced_atom_Å": {"Se": [2.46, 2.46, 2.47, 2.47]}, "by_charge": {"+3": {"nearest_atoms_Å": {"Se": [2.25, 2.25, 2.25, 2.25]}, "guest_off_its_site_Å": 0.03, "largest_move_of_a_host_atom_Å": 0.24, "the_cell's_moment_μB": 0, "highest_filled_orbital": {"eV": -0.58, "percent_on_the_guest": 0}, "lowest_empty_orbital": {"eV": 1.86, "percent_on_the_guest": 17}}, "+2": {"nearest_atoms_Å": {"Se": [2.37, 2.38, 2.38, 2.41]}, "guest_off_its_site_Å": 0.01, "largest_move_of_a_host_atom_Å": 0.12, "the_cell's_moment_μB": 1, "moment_on_the_guest_μB": 0.12, "highest_filled_orbital": {"eV": 0.66, "percent_on_the_guest": 15}, "lowest_empty_orbital": {"eV": 1.53, "percent_on_the_guest": 16}}, "+1": {"nearest_atoms_Å": {"Se": [2.48, 2.5, 2.51, 2.51]}, "guest_off_its_site_Å": 0.01, "largest_move_of_a_host_atom_Å": 0.08, "the_cell's_moment_μB": 0, "highest_filled_orbital": {"eV": 0.69, "percent_on_the_guest": 14}, "lowest_empty_orbital": {"eV": 2.8, "percent_on_the_guest": 39}}, "0": {"nearest_atoms_Å": {"Se": [2.42, 2.42, 2.66, 3.01]}, "guest_off_its_site_Å": 0.63, "largest_move_of_a_host_atom_Å": 0.26, "the_cell's_moment_μB": 1, "moment_on_the_guest_μB": 0.58, "highest_filled_orbital": {"eV": 0.88, "percent_on_the_guest": 42}, "lowest_empty_orbital": {"eV": 2.6, "percent_on_the_guest": 52}}, "-1": {"nearest_atoms_Å": {"Zn": [2.42], "Se": [2.44, 2.57, 2.62]}, "guest_off_its_site_Å": 0.83, "largest_move_of_a_host_atom_Å": 1.1, "the_cell's_moment_μB": 0, "highest_filled_orbital": {"eV": 0.95, "percent_on_the_guest": 28}, "lowest_empty_orbital": {"eV": 3.4, "percent_on_the_guest": 35}}}}, "DD-RSH-CAM": {"moments_and_shares": "Hirshfeld's and Voronoi's, in our DFT code", "nearest_atoms_of_the_replaced_atom_Å": {"Se": [2.47, 2.47, 2.47, 2.47]}, "by_charge": {"+3": {"nearest_atoms_Å": {"Se": [2.23, 2.23, 2.24, 2.24]}, "guest_off_its_site_Å": 0.04, "largest_move_of_a_host_atom_Å": 0.26, "the_cell's_moment_μB": 0, "highest_filled_orbital": {"eV": -0.58, "percent_on_the_guest": 0}, "lowest_empty_orbital": {"eV": 2.46, "percent_on_the_guest": 17}}, "+2": {"nearest_atoms_Å": {"Se": [2.35, 2.35, 2.35, 2.38]}, "guest_off_its_site_Å": 0.01, "largest_move_of_a_host_atom_Å": 0.12, "the_cell's_moment_μB": 1, "moment_on_the_guest_μB": 0.13, "highest_filled_orbital": {"eV": 0.84, "percent_on_the_guest": 16}, "lowest_empty_orbital": {"eV": 2.17, "percent_on_the_guest": 16}}, "+1": {"nearest_atoms_Å": {"Se": [2.48, 2.5, 2.5, 2.5]}, "guest_off_its_site_Å": 0.01, "largest_move_of_a_host_atom_Å": 0.08, "the_cell's_moment_μB": 0, "highest_filled_orbital": {"eV": 0.82, "percent_on_the_guest": 14}, "lowest_empty_orbital": {"eV": 3.42, "percent_on_the_guest": 39}}, "0": {"nearest_atoms_Å": {"Se": [2.41, 2.41, 2.63, 2.98]}, "guest_off_its_site_Å": 0.63, "largest_move_of_a_host_atom_Å": 0.24, "the_cell's_moment_μB": 1, "moment_on_the_guest_μB": 0.59, "highest_filled_orbital": {"eV": 0.99, "percent_on_the_guest": 42}, "lowest_empty_orbital": {"eV": 3.25, "percent_on_the_guest": 51}}, "-1": {"nearest_atoms_Å": {"Se": [2.43, 2.57, 2.6], "Zn": [2.45]}, "guest_off_its_site_Å": 0.86, "largest_move_of_a_host_atom_Å": 1.03, "the_cell's_moment_μB": 0, "highest_filled_orbital": {"eV": 1.18, "percent_on_the_guest": 30}, "lowest_empty_orbital": {"eV": 4.09, "percent_on_the_guest": 34}}, "-2": {"nearest_atoms_Å": {"Se": [2.34, 2.92], "Zn": [2.41], "Mg": [2.7]}, "guest_off_its_site_Å": 1.66, "largest_move_of_a_host_atom_Å": 1.11, "the_cell's_moment_μB": 1, "moment_on_the_guest_μB": 0.62, "highest_filled_orbital": {"eV": 1.29, "percent_on_the_guest": 36}, "lowest_empty_orbital": {"eV": 3.43, "percent_on_the_guest": 52}}}}}, "structure": {"host": {"relaxed_in": "r²SCAN", "relaxed_by": "our DFT code", "cell": {"a": 5.738}, "sites": [["Mg", "1a", 0, 0, 0], ["Zn", "3c", 0, 0.5, 0.5], ["Se", "4e", 0.2562, 0.2562, 0.2562]], "starting_structure": "an ordered model of a disordered alloy, made by putting other elements into a structure from the Materials Project or the Crystallography Open Database and relaxing it with the learned potential PET-OMat"}, "defect_in_r²SCAN": {"supercell_vectors_Å": [[-5.738, -5.738, 5.738], [-5.738, 5.738, 5.738], [-5.738, 0.0, -11.475]], "the_16_nearest_atoms_from_the_guest_by_charge_Å": {"+3": [["Se", -1.38, 1.26, -1.27], ["Se", 1.36, 1.26, 1.3], ["Se", -1.37, -1.28, 1.27], ["Se", 1.36, -1.29, -1.27], ["Mg", 0.06, 2.84, -2.9], ["Mg", -0.09, -2.89, -2.87], ["Mg", 0.07, -2.89, 2.88], ["Mg", -0.07, 2.85, 2.92], ["Zn", 2.95, 2.91, -0.12], ["Zn", -2.96, 2.92, 0.13], ["Zn", 2.94, 0.13, -2.95], ["Zn", 2.92, -2.97, 0.19], ["Zn", -2.94, -2.97, -0.18], ["Zn", -2.95, 0.13, 2.96], ["Zn", 2.95, -0.19, 2.98], ["Zn", -2.96, -0.19, -2.98]], "+2": [["Se", -1.46, -1.35, 1.37], ["Se", 1.45, 1.36, 1.36], ["Se", -1.46, 1.37, -1.35], ["Se", 1.48, -1.37, -1.38], ["Mg", 0.06, -2.87, 2.89], ["Mg", -0.06, -2.87, -2.89], ["Mg", 0.04, 2.89, -2.89], ["Mg", -0.03, 2.89, 2.9], ["Zn", -2.9, -2.91, -0.1], ["Zn", 2.92, -2.91, 0.1], ["Zn", 2.92, 0.08, -2.92], ["Zn", 2.93, 2.91, -0.08], ["Zn", -2.92, -0.09, -2.92], ["Zn", -2.93, 2.92, 0.08], ["Zn", -2.92, 0.1, 2.93], ["Zn", 2.92, -0.1, 2.94]], "+1": [["Se", -1.51, -1.42, 1.41], ["Se", 1.53, -1.44, -1.42], ["Se", 1.54, 1.42, 1.44], ["Se", -1.54, 1.43, -1.43], ["Mg", 0.04, -2.87, 2.88], ["Mg", -0.03, -2.87, -2.88], ["Mg", 0.01, 2.88, -2.88], ["Mg", 0.0, 2.88, 2.89], ["Zn", -2.91, 0.04, 2.9], ["Zn", 2.93, 2.89, -0.04], ["Zn", 2.92, 0.03, -2.9], ["Zn", -2.91, -2.92, -0.06], ["Zn", -2.92, 2.9, 0.04], ["Zn", -2.92, -0.04, -2.92], ["Zn", 2.93, -2.92, 0.05], ["Zn", 2.93, -0.05, 2.92]], "0": [["Se", -1.23, 1.09, -1.82], ["Se", -1.23, -1.83, 1.09], ["Se", 2.12, 1.18, 1.15], ["Se", 1.89, -1.72, -1.7], ["Mg", 0.46, 2.51, 2.49], ["Zn", -2.53, 2.57, -0.31], ["Zn", -2.54, -0.33, 2.57], ["Mg", 0.47, -3.2, 2.48], ["Mg", 0.43, 2.5, -3.2], ["Se", -3.89, 1.07, 1.07], ["Zn", -2.53, -0.42, -3.3], ["Zn", -2.55, -3.32, -0.4], ["Se", -1.04, 1.04, 3.94], ["Se", -1.04, 3.97, 1.05], ["Zn", 3.39, -0.36, 2.55], ["Zn", 3.41, 2.57, -0.38]], "-1": [["Zn", 1.69, -0.28, 1.67], ["Se", 1.05, -1.15, -1.93], ["Se", 1.22, 2.07, 0.97], ["Se", -2.18, -1.22, 0.9], ["Se", -2.11, 1.74, -1.92], ["Mg", -0.55, -2.54, 2.29], ["Zn", 2.47, -2.69, -0.63], ["Se", 3.76, -1.15, 0.78], ["Mg", -0.55, 3.29, 2.27], ["Se", 0.91, -1.13, 3.82], ["Zn", 2.31, 0.4, -3.44], ["Zn", -3.5, 0.34, 2.24], ["Se", 0.94, -4.01, 0.81], ["Zn", 2.41, 3.38, -0.67], ["Mg", -0.62, -2.47, -3.36], ["Zn", -3.57, -2.56, -0.57]]}}}, "notes": {"on all the methods": ["Charges from +3 to −3 were calculated, in a supercell of 48 atoms whose images lie 9.9 Å apart. There, at one mean-value k-point, away from Γ, VASP relaxed 88 defect structures with PBEsol, and then, with r²SCAN, the best at each charge that the defect held. A relaxation stops, often at its first step in the second functional, once it is predicted to gain under 4 meV more in the first or 8 meV in the second (16 after its first step), and that gain is counted. One that runs out of steps may have up to 50 meV left. The size correction (after Kumagai and Oba) uses a static permittivity of 8.8. Of the structures in PBEsol, 52 began from random distortions, at charges of +3, +2, +1, 0, −1, −2 and −3. Where PBEsol left other forms near the best there, the lowest few were relaxed in r²SCAN too. Last, twelve in PBEsol began from the best structure of a nearby charge. That stage, with its finds carried to nearby charges, lowered the first supercell's own state by 0.40 eV at −3. Since the first supercell's size can decide between close structures, one more of them, at a charge of 0, was relaxed in r²SCAN in a larger one too. No clearly lower state came of that.", "Only the nearest neighbours are listed, so longer bonds may be left out.", "Every value leaves out spin–orbit coupling, which in r²SCAN narrows the host's gap by 0.12 eV (6%).", "The host was relaxed with its symmetry kept. On a coarser k-mesh that both codes took, VASP's gap with the supercell's PAW files differs from our DFT code's in HSE06 by −0.017 eV (−0.7%), and in DD-RSH-CAM by −0.040 eV (−1.2%).", "DD-RSH-CAM's share of exact exchange comes from the electronic permittivity in r²SCAN, and wasn't made self-consistent. Fitted to the screening in the random-phase approximation on r²SCAN's bands, its inverse range is 1.21 Å⁻¹.", "The search can still miss a lower structure. In 91 settled defects of a random sample, twelve further random starting structures at each charge that they held lowered the least energy at some Fermi level by over 0.1 eV in 11, in r²SCAN's first supercell. The median of those falls was 0.4 eV (17% of the gap), and the largest 1.9 eV. Counting unstable charges too, 27 of 424 states fell by over 0.1 eV. This record's values include no such further random structures.", "At a charge of −3, the stage with random starts replaced the search's earlier state, for a gain of under 0.5 eV. That earlier state didn't go on to any larger supercell or hybrid, where it could be the lower. ", "To scale any error here, 0.1 eV is 3.8% of this crystal's gap in HSE06. The tests and other runs of ours that the methods' notes cite mostly used earlier builds of the programs."], "on r²SCAN": ["Aligned by the mean electrostatic potential, HSE06's valence-band top lies 0.35 eV below r²SCAN's, and its conduction-band bottom 0.17 eV above r²SCAN's, whose gap is 2.12 eV with the supercell's settings. Unless it is said below, a deep level stays put while those edges move, so its depth changes by that edge's shift.", "With r²SCAN, VASP also relaxed the states that are stable or nearly so in a larger supercell, of 96 atoms whose images lie 14.1 Å apart, and corrected them likewise. That changed their energies by −0.04 eV at +3, −0.03 eV at +2, −0.04 eV at +1, −0.03 eV at 0, +0.04 eV at −1, +0.06 eV at −2 and +0.46 eV at −3. The results include those changes, while the structures and the relaxation that follows a capture are the first cell's. Any other charge takes the change of the nearest one that was repeated. Counting from the valence-band top, the first cell alone gave (+3/+2) at 0.30 eV; (+2/+1) at 0.47 eV; (+1/0) at 1.60 eV; (0/−1) at 2.07 eV.", "At a charge of +3, it has 4 Se at 2.26 Å, where Zn had 4 Se at 2.46 Å. At a charge of +2, with one unpaired electron and 86% of the atoms' spin on four Se and one P, it has 4 Se at 2.41 to 2.44 Å, where Zn had 4 Se at 2.46 Å. At a charge of +1, it has 4 Se at 2.51 to 2.54 Å, where Zn had 4 Se at 2.46 Å. At a charge of 0, with one unpaired electron and 62% of the atoms' spin on one P, it has 3 Se at 2.45 to 2.69 Å, where Zn had 4 Se at 2.46 Å (of which 1 Se is now 3.07 Å away), and lies 0.6 Å off the site. At a charge of −1, it has 1 Zn at 2.39 Å and 3 Se at 2.48 to 2.65 Å, where Zn had 4 Se at 2.46 Å (of which 1 Se is now 3.35 Å away), and lies 0.9 Å off the site, and one Zn atom has moved 1.1 Å towards the defect's site.", "At a charge of −3 it or the atoms near it can rearrange, but the best such structure that was found misses being stable by 0.47 eV where it comes nearest: it has 2 Zn at 2.33 Å, 1 Se at 2.50 Å and 1 Mg at 2.60 Å, where Zn had 4 Se at 2.46 Å (of which 3 Se are now 3.24 to 3.44 Å away), and lies 1.5 Å off the site, and one Se atom has moved 1.5 Å away from the defect's site.", "These energies put the crystal 14 meV per atom above its competing phases of other formulas, which is within the functional's error, so it is taken as level with them, which narrows the chemical potentials' range or fixes them.", "At a charge of 0 the defect can capture a hole from the valence-band top, which frees 1.61 eV. The atoms then move, by 5.2 amu^½ Å in mass-weighted distance, and give 0.92 eV to phonons, so the emission peaks at 0.69 eV. Of that relaxation, 0.10 eV is the correction for the cell's size, mostly for the ions' polarisation beyond it. The motion and its forces are only those within the cell. By the forces that set off that motion, the phonons' mean energy is 18 meV, and so the Huang–Rhys factor is 51. That makes the band 0.30 eV wide at half its height in the cold, and 0.52 eV at 300 K. The two states' parabolas cross 0.13 eV up, which is the classical barrier to capture without light. Any error in HSE06's gap passes into these energies. Stiff modes rule the phonons' mean energy, so the Huang–Rhys factor is a lower bound. In our tests of an earlier version of this method in GaN, emission peaks were 0.15 to 0.9 eV too low, or 4 to 26% of its gap.", "The size correction reaches 2.0 eV in the first supercell, so the energy at a charge of +3 is less sure. The level (+3/+2) lies inside r²SCAN's own valence band, and would leave the gap if it moved with that edge to HSE06's. The charge +2 is stable by only 0.08 eV, which is within this method's error, so it may not be stable at all. HSE06 often makes so wide a gap too narrow, by a few tenths of an eV or, in the widest, by over 2 eV, so levels may lie further from one edge or both than is given, and one just inside the true gap may be missed. The edges' error also passes into the formation energies of charged states, and of those with a shallow or localised carrier.", "The chemical potentials rest on energies at 0 K in r²SCAN, by our DFT code, of the elements, the host and any competing phases, each relaxed within its symmetry and searched for lower magnetic states in small cells. Those phases were picked from lists of known and predicted crystals by earlier calculations and learned potentials' estimates, so one may have been missed. Unmeasured cells that seem to be only the host with a little of the guest weren't counted."], "on HSE06": ["Our DFT code then relaxed the perfect cell and eight of the defect's structures in HSE06, on the same lattice. The perfect cell's atoms hardly moved. The valence-band top and the gap of 2.64 eV are HSE06's by our DFT code for the crystal's own cell, whose atoms were relaxed likewise, but on a k-mesh and with its symmetry kept. That hardly changed the gap.", "At each structure's end our DFT code searched for a lower electronic state, with the net spin free. The atoms were held in that search, so it can miss a state that is lower only once they have moved. For the states that count it found none more than 0.03 eV lower.", "At a charge of −2 the defect was also relaxed from the structure and spin that it has in DD-RSH-CAM, which gave no clearly lower state that it holds tightly.", "With r²SCAN, VASP also relaxed the states that are stable or nearly so in a larger supercell, of 96 atoms whose images lie 14.1 Å apart, and corrected them likewise. That changed their energies by −0.04 eV at +3, −0.03 eV at +2, −0.04 eV at +1, −0.03 eV at 0, +0.04 eV at −1, +0.06 eV at −2 and +0.46 eV at −3. HSE06 wasn't run in that cell, and its energies at those charges are given the same changes. Any other charge takes the change of the nearest one that was repeated.", "As the Fermi level rises through the gap, the defect's charge goes from +3 to +2, then +1, then 0, then −1. (+3/+2) lies 0.46 eV above the valence-band top and 2.18 eV below the conduction-band bottom. (+2/+1) lies 0.57 eV above the valence-band top and 2.07 eV below the conduction-band bottom. (+1/0) lies 1.64 eV above the valence-band top and 0.99 eV below the conduction-band bottom. (0/−1) lies 2.16 eV above the valence-band top and 0.48 eV below the conduction-band bottom.", "Counting from the valence-band top, the study from r²SCAN's energies, in the same gap, has (+3/+2) at 0.31 eV; (+2/+1) at 0.46 eV; (+1/0) at 1.61 eV; (0/−1) at 2.15 eV.", "At a charge of +3, it has 4 Se at 2.25 Å, where Zn had 4 Se at 2.46 Å. At a charge of +2, with one unpaired electron and 79% of the atoms' spin on four Se and one P, it has 4 Se at 2.37 to 2.41 Å, where Zn had 4 Se at 2.46 Å. At a charge of +1, it has 4 Se at 2.48 to 2.51 Å, where Zn had 4 Se at 2.46 Å. At a charge of 0, with one unpaired electron and 59% of the atoms' spin on one P, it has 3 Se at 2.42 to 2.66 Å, where Zn had 4 Se at 2.46 Å (of which 1 Se is now 3.01 Å away), and lies 0.6 Å off the site. At a charge of −1, it has 1 Zn at 2.42 Å and 3 Se at 2.44 to 2.62 Å, where Zn had 4 Se at 2.46 Å (of which 1 Se is now 3.28 Å away), and lies 0.8 Å off the site, and one Zn atom has moved 1.1 Å towards the defect's site.", "At a charge of −3 it can rearrange, but the best such structure that was found misses being stable by 0.56 eV where it comes nearest: it has 2 Zn at 2.34 Å, 1 Se at 2.48 Å and 1 Mg at 2.59 Å, where Zn had 4 Se at 2.46 Å (of which 3 Se are now 3.23 to 3.42 Å away), and lies 1.5 Å off the site, and one Se atom has moved 1.5 Å away from the defect's site.", "The defect's own relaxation in HSE06 gained 0.01 eV at +3, 0.02 eV at +2, 0.01 eV at +1, 0.01 eV at 0, 0.02 eV at −1, 0.02 eV at −2 and 0.02 eV at −3.", "At a charge of 0 the defect can capture a hole from the valence-band top, which frees 1.64 eV. The atoms then move, by 5.2 amu^½ Å in mass-weighted distance, and give 0.96 eV to phonons, so the emission peaks at 0.68 eV. Of that relaxation, 0.11 eV is the correction for the cell's size, mostly for the ions' polarisation beyond it. The motion and its forces are only those within the cell. By the forces that set off that motion, the phonons' mean energy is 21 meV, and so the Huang–Rhys factor is 47. That makes the band 0.33 eV wide at half its height in the cold, and 0.54 eV at 300 K. The two states' parabolas cross 0.12 eV up, which is the classical barrier to capture without light. Any error in HSE06's gap passes into these energies. Stiff modes rule the phonons' mean energy, so the Huang–Rhys factor is a lower bound. This hybrid's light, as it's calculated here, wasn't checked against measurement.", "The charge +2 is stable by only 0.05 eV, which is within this method's error, so it may not be stable at all. HSE06 often makes so wide a gap too narrow, by a few tenths of an eV or, in the widest, by over 2 eV, so levels may lie further from one edge or both than is given, and one just inside the true gap may be missed."], "on DD-RSH-CAM": ["Our DFT code then relaxed the perfect cell and eight of the defect's structures in DD-RSH-CAM, on the same lattice. The perfect cell's atoms moved by up to 0.02 Å, which gained 0.03 eV, and the defect's structures were given the same moves beforehand. The valence-band top and the gap of 3.37 eV are DD-RSH-CAM's by our DFT code for the crystal's own cell, whose atoms were relaxed likewise, but on a k-mesh and with its symmetry kept. That widened the gap by 0.01 eV. DD-RSH-CAM's share of exact exchange falls from 100% at short range to 17% at long range, which is the inverse of the crystal's electronic permittivity, and is half way between at 0.4 Å.", "At each structure's end our DFT code searched for a lower electronic state, with the net spin free. The atoms were held in that search, so it can miss a state that is lower only once they have moved. For the states that count it found none more than 0.03 eV lower.", "At a charge of −2 the defect was also relaxed from the structure and spin that it has in HSE06, which gave no clearly lower state that it holds tightly.", "With r²SCAN, VASP also relaxed the states that are stable or nearly so in a larger supercell, of 96 atoms whose images lie 14.1 Å apart, and corrected them likewise. That changed their energies by −0.04 eV at +3, −0.03 eV at +2, −0.04 eV at +1, −0.03 eV at 0, +0.04 eV at −1, +0.06 eV at −2 and +0.46 eV at −3. DD-RSH-CAM wasn't run in that cell, and its energies at those charges are given the same changes. Any other charge takes the change of the nearest one that was repeated.", "As the Fermi level rises through the gap, the defect's charge goes from +3 to +2, then +1, then 0, then −1, then −2. (+3/+2) lies 0.82 eV above the valence-band top and 2.55 eV below the conduction-band bottom. (+2/+1) lies 0.94 eV above the valence-band top and 2.43 eV below the conduction-band bottom. (+1/0) lies 2.02 eV above the valence-band top and 1.35 eV below the conduction-band bottom. (0/−1) lies 2.61 eV above the valence-band top and 0.76 eV below the conduction-band bottom. (−1/−2) lies 3.18 eV above the valence-band top and 0.20 eV below the conduction-band bottom.", "Counting from the valence-band top, the study from r²SCAN's energies, in HSE06's gap of 2.6 eV, has (+3/+2) at 0.31 eV; (+2/+1) at 0.46 eV; (+1/0) at 1.61 eV; (0/−1) at 2.15 eV. That puts (+3/+2) 2.33 eV, (+2/+1) 2.18 eV, (+1/0) 1.02 eV and (0/−1) 0.49 eV below HSE06's conduction-band bottom.", "At a charge of +3, it has 4 Se at 2.23 Å, where Zn had 4 Se at 2.47 Å. At a charge of +2, with one unpaired electron and 81% of the atoms' spin on four Se and one P, it has 4 Se at 2.35 to 2.38 Å, where Zn had 4 Se at 2.47 Å. At a charge of +1, it has 4 Se at 2.48 to 2.50 Å, where Zn had 4 Se at 2.47 Å. At a charge of 0, with one unpaired electron and 59% of the atoms' spin on one P, it has 3 Se at 2.41 to 2.63 Å, where Zn had 4 Se at 2.47 Å (of which 1 Se is now 2.98 Å away), and lies 0.6 Å off the site. At a charge of −1, it has 3 Se at 2.43 to 2.60 Å and 1 Zn at 2.45 Å, where Zn had 4 Se at 2.47 Å (of which 1 Se is now 3.30 Å away), and lies 0.9 Å off the site, and one Zn atom has moved 1.0 Å towards the defect's site.", "At a charge of −3 it can rearrange, but the best such structure that was found misses being stable by 0.17 eV where it comes nearest: it has 2 Zn at 2.36 Å, 1 Se at 2.47 Å and 1 Mg at 2.58 Å, where Zn had 4 Se at 2.47 Å (of which 3 Se are now 3.21 to 3.42 Å away), and lies 1.5 Å off the site, and one Se atom has moved 1.5 Å away from the defect's site.", "The defect's own relaxation in DD-RSH-CAM gained 0.03 eV at +3, 0.05 eV at +2, 0.03 eV at +1, 0.03 eV at 0, 0.05 eV at −1, 0.09 eV at −2 and 0.04 eV at −3.", "At a charge of 0 the defect can capture a hole from the valence-band top, which frees 2.02 eV. The atoms then move, by 5.2 amu^½ Å in mass-weighted distance, and give 1.01 eV to phonons, so the emission peaks at 1.01 eV. Of that relaxation, 0.12 eV is the correction for the cell's size, mostly for the ions' polarisation beyond it. The motion and its forces are only those within the cell. By the forces that set off that motion, the phonons' mean energy is 21 meV, and so the Huang–Rhys factor is 48. That makes the band 0.34 eV wide at half its height in the cold, and 0.55 eV at 300 K. The two states' parabolas cross 0.25 eV up, which is the classical barrier to capture without light. Any error in DD-RSH-CAM's gap passes into these energies. Stiff modes rule the phonons' mean energy, so the Huang–Rhys factor is a lower bound. This hybrid's light, as it's calculated here, wasn't checked against measurement.", "That near the conduction-band bottom, and at so high a charge, (−1/−2) may not lie in the gap at all, given the error of the correction for the cell's size.", "The charge +2 is stable by only 0.06 eV, which is within this method's error, so it may not be stable at all."]}, "run_times": ["HSE06 single point, with a search for lower states, in our DFT code, 2 runs (48 atoms): 79 to 113 s each on 8 vCPUs (AMD EPYC).", "HSE06 relaxation, with a search for lower states, in our DFT code, 9 runs (48 atoms): 54 to 1,100 s each on 8 vCPUs (AMD EPYC, Intel Xeon).", "HSE06 band edges of the host in our DFT code (8 atoms): 8 s on 16 vCPUs (AMD EPYC).", "HSE06 relaxation of the host's own cell in our DFT code (8 atoms): 14 s on 8 vCPUs (AMD EPYC).", "HSE06 band edges of the host in our DFT code (8 atoms): 13 s on 8 vCPUs (AMD EPYC).", "DD-RSH-CAM single point, with a search for lower states, in our DFT code, 2 runs (48 atoms): 117 to 151 s each on 8 vCPUs (AMD EPYC).", "DD-RSH-CAM relaxation, with a search for lower states, in our DFT code, 9 runs (48 atoms): 108 to 1,486 s each on 8 vCPUs (AMD EPYC, Intel Xeon).", "DD-RSH-CAM band edges of the host in our DFT code (8 atoms): 13 s on 16 vCPUs (AMD EPYC).", "DD-RSH-CAM relaxation of the host's own cell in our DFT code (8 atoms): 32 s on 8 vCPUs (Intel Xeon).", "DD-RSH-CAM band edges of the host in our DFT code (8 atoms): 18 s on 8 vCPUs (Intel Xeon).", "HSE06 single point of a reference in our DFT code, 2 runs (2 to 4 atoms): 9 to 15 s each on 8 vCPUs (AMD EPYC).", "r²SCAN single point, with a search for lower states, in our DFT code, 6 runs (48 atoms): 40 to 201 s each on 8 vCPUs (AMD EPYC, Intel Xeon).", "r²SCAN single point of a reference in our DFT code, 2 runs (2 to 4 atoms): 4 s each on 8 vCPUs (AMD EPYC).", "G₀W₀ of the host in our DFT code (8 atoms): 21 s on 16 vCPUs (Intel Xeon).", "G₀W₀ of a doped supercell in our DFT code, 3 runs (48 atoms): 135 to 292 s each on 16 vCPUs (AMD EPYC)."]}